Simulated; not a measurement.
{"formula": "Cu2MnSnSe3S", "space_group": "Cm", "property": "band gap and magnetic moments under pressure", "method": {"name": "r²SCAN, from cells of slightly less and more volume with the shape and atoms relaxed, at 0 K", "program": "dft", "known_error": "In our tests of r²SCAN on nine mostly stiff crystals without moments, the gap's dE/d ln V was on average 1.0 eV from the measured one and its dE/dP 7 meV per GPa, though a soft crystal's error per GPa can be many times that, and those tests say nothing of a magnet's slopes."}, "notes": ["The slopes leave out spin–orbit coupling, which can change them.", "The remaining notes are on the crystal's structure and ground state.", "r²SCAN can choose the wrong magnetic order, or give one to a crystal that really has none."], "caution": "The crystal's structure or ground state is in some doubt; see the notes after the results.", "structure": {"cell": {"a": 8.043, "b": 8.057, "c": 6.906, "beta": 125.44}, "sites": [["Cu", "4b", 0, 0.2359, 0], ["Mn", "2a", 0.4776, 0, 0.4737], ["Sn", "2a", 0.9967, 0, 0.4867], ["Se", "2a", 0.604, 0, 0.211], ["Se", "4b", 0.1295, 0.2557, 0.7594], ["S", "2a", 0.1092, 0, 0.2205]], "relaxed_in": "r²SCAN", "starting_structure": "a calculated one from the Open Quantum Materials Database"}, "values": {"gap_slope_with_pressure_meV_per_GPa": 29.4, "gap_slope_with_log_volume_eV": -1.86, "least_direct_gap_slope_with_log_volume_eV": -1.86, "log_moment_slope_with_log_volume": 0.11, "hydrostatic_bulk_modulus_GPa": 63.2}, "ground_state": {"method": "r²SCAN", "program": "dft", "energy_above_hull_meV_per_atom": 30, "band_gap_eV": 0.26, "band_gap_with_spin_orbit_eV": 0.25, "magnetic_order": "antiferromagnetic"}, "notes_on_the_results": {"notes": ["With 1% less and more volume (steps of 0.01 in ln V), and the shape and atoms relaxed, in the same magnetic order, the pressure changes by +0.65 and −0.62 GPa, which is a bulk modulus of 63.2 GPa. Each 1% of volume changes a by 0.34%, b by 0.33% and c by 0.34%, and the angles too.", "The r²SCAN gap changes by +18 meV when squeezed and by −19 meV when stretched, so dE/d ln V is −1.86 eV and dE/dP is 29.4 meV per GPa.", "The gap stays direct, so the least direct gap has nearly the same slope.", "The integral of the spin density's size, which is 0.61 μB per atom, changes by −0.11% when squeezed and by +0.11% when stretched, so d ln m/d ln V is 0.11.", "The remaining notes are on the crystal's structure and ground state.", "Calculated moments can open a gap as narrow as this crystal's in one that is really a metal, as r²SCAN's do in TaSe₂, though a real gap may also be wider."]}, "run_times": {"this_property": ["r²SCAN relaxation in a fixed cell, 9 runs (16 atoms, 120 k-points, spin-polarised): from 37 s (1 step) to 1.9 min (5 steps) on 16 vCPUs (AMD EPYC), summing to 13 min.", "r²SCAN single point with band energies, 3 runs (16 atoms, 120 k-points, spin-polarised): from 1.9 min (bands at 226 k-points) to 2.4 min (bands at 214 k-points) on 16 vCPUs (AMD EPYC), summing to 6.3 min.", "Together these used 5.1 vCPU-hours."]}}